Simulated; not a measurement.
{"formula": "Np3AmO8", "space_group": "R-3m", "property": "relaxed structure and formation energy", "method": {"name": "r²SCAN", "program": "dft", "known_error": "On compounds of Pa to Cm in our tests, with or without rVV10, it missed over 50 measured formation enthalpies by 0.07 to 0.08 eV per atom and 147 volumes by 2.2% on average."}, "notes": ["DFT took every step of the relaxation. No distortion of lower symmetry was looked for, except any that an order of spins or orbitals brings, so the crystal may be unstable against one.", "The values with spin–orbit coupling rest on a further run, with no atom moved and the spins started along c. All the others leave it out. With Pa to Cm we haven't tested the coupling's effect on the formation energy against measurement, and it can differ much between functionals and between programs.", "The hull is built from a list of measured and predicted phases of these elements, in the same method. Most of those were relaxed by a learned potential and then loosely by DFT, which in a few left the potential's cell as it was.", "In our tests the cohesive energies of Th to Cm missed by up to 1 eV per atom.", "The density takes Am's mass number as 243.", "The states at the Fermi level are averaged over about 0.1 eV.", "A label such as Np1 counts that element's sites, in the structure's order.", "Nearly all the compounds of Am from which the hull is built are copies of like elements' compounds, so a missing competing phase is likelier than usual.", "A partly filled 5f shell has several states in r²SCAN, and a calculation can end in one that is up to 0.1 eV per atom above the lowest, with another gap and another ranking of the magnetic orders. In our tests against measurement, r²SCAN bound trivalent americium too weakly, by about 0.8 eV for each Am atom, and tetravalent by 0.4. So it can make americium divalent where it really isn't.", "The moments on neptunium and americium are the spins alone, without the orbital moment, which opposes the spin and is usually as large or larger. The real moments on neptunium and americium, and their order, may be quite different, or they may vanish.", "r²SCAN can give a metal moments that are too large, or that the real one lacks, and can choose the wrong order."], "structure": {"cell": {"a": 3.842, "c": 37.211}, "sites": [["Np", "3a", 0, 0, 0], ["Np", "6c", 0, 0, 0.2496], ["Am", "3b", 0, 0, 0.5], ["O", "6c", 0, 0, 0.0619], ["O", "6c", 0, 0, 0.1894], ["O", "6c", 0, 0, 0.3125], ["O", "6c", 0, 0, 0.4353]], "relaxed_in": "r²SCAN", "before_relaxation": {"source": "a guess, made by putting other elements into another crystal's structure, with its cell estimated from like compounds, by learned potentials and a fit to DFT's volumes", "space_group": "R-3m", "cell": {"a": 3.808, "c": 37.238}, "sites": [["Np", "3a", 0, 0, 0], ["Np", "6c", 0, 0, 0.2502], ["Am", "3b", 0, 0, 0.5], ["O", "6c", 0, 0, 0.0621], ["O", "6c", 0, 0, 0.188], ["O", "6c", 0, 0, 0.3129], ["O", "6c", 0, 0, 0.4365]]}}, "values": {"formation_energy_eV_per_atom": -3.557, "energy_above_hull_meV_per_atom": 6, "cohesive_energy_eV_per_atom": 6.73, "band_gap_eV": 0.0, "states_at_fermi_level_per_eV_per_atom": 0.67, "unenhanced_sommerfeld_coefficient_mJ_per_K2_per_mol_of_atoms": 1.57, "density_g_per_cm3": 11.33, "volume_Å3_per_atom": 13.21, "magnetic_order": "ferromagnetic", "kind_of_order_is_decided_in_this_method": true, "net_moment_μB_per_formula_unit": 14.0, "formation_energy_with_spin_orbit_eV_per_atom": -3.584, "band_gap_with_spin_orbit_eV": 0.0, "states_at_fermi_level_with_spin_orbit_per_eV_per_atom": 0.67, "dimensions_of_bonding": 3, "is_polar": false, "nearest_neighbours_Å": {"Np–O": 2.24, "Am–O": 2.37}, "neighbours": {"Np1 and Np2": "8 O at 2.24 to 2.36 Å [NpO₈ cube]", "Am": "8 O (6 at 2.37 and 2 at 2.41 Å) [AmO₈ cube]", "O1 and O3": "4 Np at 2.31 to 2.36 Å", "O2": "1 Np at 2.24 Å and 3 Am at 2.37 Å", "O4": "3 Np at 2.32 Å and 1 Am at 2.41 Å"}, "shortest_distances_of_other_pairs_Å": {"Np–Am": 3.8, "Np–Np": 3.82, "Am–Am": 3.84}, "lowest_mixture_of_other_formulas": [{"formula": "Np5AmO12", "space_group": "C2/m", "share_of_atoms": 0.75, "formation_energy_eV_per_atom": -3.606, "structure_is_by_analogy": true}, {"formula": "NpAmO4", "space_group": "P4/mmm", "share_of_atoms": 0.25, "formation_energy_eV_per_atom": -3.427, "structure_is_by_analogy": true}], "energy_above_that_mixture_meV_per_atom": 5}, "notes_on_the_results": {"notes": ["Through its 8 O, Np1 shares edges with 12 Np. Through its 8 O, Np2 shares edges with 9 Np and 3 Am. Through its 8 O, Am shares edges with 6 Np and 6 Am.", "The formation energy is relative to α-Np, distorted double hcp Am (antiferromagnetic in r²SCAN, unlike the real metal) and O₂ molecules.", "The crystal lies 6 meV per atom above another structure of this formula, one built by analogy in space group Cmmm. That structure has a formation energy of −3.562 eV per atom and 13.2 Å³ per atom, and is listed with 12 atoms in its primitive cell. On its own mesh of k-points, that structure's gap is zero in r²SCAN (a full calculation may find another magnetic order, and a gap that differs by about 1 eV).", "The relaxed crystal is itself among the listed phases, one built by analogy with a form of CeTh₃O₈.", "Neptunium and americium have no stable isotopes, so this crystal is radioactive.", "Its Fermi level lies about 0.4 eV below a gap of about 0.3 eV, with 1 hole between them for every 12 atoms. r²SCAN puts the filled 5f levels of neptunium and americium too high and the empty ones too low, which can close a gap, and then makes its magnetic order unreliable. Such salts are usually insulators, so the real crystal may well have a gap."]}, "run_times": {"relaxation_and_ground_state": ["r²SCAN single point, 11 runs (12 atoms, spin-polarised): from 54 s (128 k-points, light settings) to 2.2 min (100 k-points, light settings) on 4 vCPUs (Intel Xeon), summing to 17 min.", "r²SCAN single point, 8 runs (spin-polarised): from 41 s (12 atoms, 675 k-points) to 13 min (24 atoms, 64 k-points, light settings) on 16 vCPUs, summing to 23 min.", "r²SCAN relaxation, 2 runs (12 atoms, 256 k-points, spin-polarised, 7 steps): 76 to 81 s each on 16 vCPUs (Intel Xeon).", "r²SCAN single point with band energies, 3 runs (12 atoms, 675 k-points, spin-polarised): from 40 s (bands at 12 k-points) to 64 s (bands at 30 k-points) on 16 vCPUs (Intel Xeon), summing to 2.6 min.", "r²SCAN single point with density of states (12 atoms, 128 k-points, 1,024-point k-mesh for the density of states, spin-polarised): 28 s on 16 vCPUs (Intel Xeon).", "r²SCAN+SOC single point with density of states (12 atoms, 128 k-points, 1,024-point k-mesh for the density of states): 2.6 min on 16 vCPUs (Intel Xeon).", "Together these used 9.6 vCPU-hours."]}}